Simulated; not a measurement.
{"formula": "NaAlSi", "space_group": "P4/nmm", "property": "Seebeck coefficient against doping and temperature", "of": {"carriers": "holes"}, "method": {"name": "Boltzmann equation at a constant relaxation time, on HSE06's bands with spin–orbit coupling, as our own script fitted them to its levels and r²SCAN's", "program": "The DFT code and BoltzTraP2 26.3.1", "known_error": "In our tests on five undoped semimetals at 300 K, it had the wrong sign in two, and missed the measured coefficients by 8 to 79 μV/K, while it gave another, Fe₂VAl, a false gap of about 1 eV. In later tests with the DFT code on ScAs and WSi₂, whose bands overlap by over 1 eV, it had the right signs, and missed their small coefficients by up to 7 μV/K. Our only test on a doped crystal whose bands overlap by over 0.1 eV in r²SCAN was Cu₃SbSe₄, which is really a semiconductor, and there it missed measured coefficients by up to 370 μV/K."}, "notes": ["BoltzTraP2 interpolated the bands from 573 k-points that symmetry leaves distinct, and misses further points near the edges by about 4 meV.", "Each mass is that of one parabolic band with as many holes and the same conductivity or Seebeck coefficient. Those are of the holes alone, and count the undoped crystal's own among them.", "While one sign of carrier conducts, the coefficient depends on how the relaxation time changes with energy, and not on its length. The second set of values has scattering in proportion to the density of states, which in doped crystals missed measurements by more, nearly always falling short, and sometimes had the wrong sign. Among undoped semimetals it had the measured sign in CoSi, NbP, NbAs, TaAs and ScAs, but on r²SCAN's bands not in Fe₂VAl.", "Doping only moves the Fermi level in the static crystal's bands, which is crude at 10²¹ per cm³. Phonon drag and polarons are left out, and whether the crystal can be so doped or so heated isn't calculated."], "caution": "Some of these results are doubtful; see the notes after them.", "structure": {"origin_choice": 2, "cell": {"a": 4.107, "c": 7.325}, "sites": [["Na", "2c", 0.25, 0.25, 0.3628], ["Al", "2a", 0.75, 0.25, 0], ["Si", "2c", 0.25, 0.25, 0.7918]], "relaxed_in": "r²SCAN", "starting_structure": "a measured one from the Crystallography Open Database"}, "values": {"net_doping_per_cm3": [1e+18, 1e+19, 1e+20, 1e+21], "seebeck_coefficient_microvolt_per_K": {"300 K": [35, 36, 42, 30], "600 K": [53, 53, 59, 55], "900 K": [57, 58, 64, 68]}, "seebeck_coefficient_with_scattering_by_density_of_states_microvolt_per_K": {"300 K": [-58, -57, -38, 32], "600 K": [-67, -66, -60, 36], "900 K": [-52, -52, -51, 21]}, "seebeck_coefficient_by_axis_microvolt_per_K": {"a": {"300 K": [35, 35, 41, 31], "600 K": [52, 53, 59, 56], "900 K": [57, 57, 64, 69]}, "c": {"300 K": [53, 52, 44, -6], "600 K": [78, 77, 67, -4], "900 K": [77, 76, 71, 18]}}, "conductivity_over_relaxation_time_1e18_per_ohm_m_s": {"300 K": [46, 47, 51, 100], "600 K": [51, 51, 55, 100], "900 K": [55, 55, 59, 100]}, "conductivity_over_relaxation_time_by_axis_1e18_per_ohm_m_s": {"a": {"300 K": [68, 69, 74, 150], "600 K": [75, 75, 81, 150], "900 K": [81, 82, 87, 150]}, "c": {"300 K": [2.6, 2.6, 2.9, 3.7], "600 K": [2.1, 2.2, 2.4, 3.3], "900 K": [1.9, 1.9, 2.1, 2.9]}}, "undoped_seebeck_coefficient_microvolt_per_K": {"300 K": 35, "600 K": 53, "900 K": 57}, "undoped_seebeck_coefficient_with_scattering_by_density_of_states_microvolt_per_K": {"300 K": -59, "600 K": -67, "900 K": -52}, "undoped_seebeck_coefficient_by_axis_microvolt_per_K": {"a": {"300 K": 35, "600 K": 52, "900 K": 56}, "c": {"300 K": 53, "600 K": 79, "900 K": 77}}, "undoped_conductivity_over_relaxation_time_1e18_per_ohm_m_s": {"300 K": 46, "600 K": 51, "900 K": 55}, "undoped_conductivity_over_relaxation_time_by_axis_1e18_per_ohm_m_s": {"a": {"300 K": 68, "600 K": 75, "900 K": 81}, "c": {"300 K": 2.5, "600 K": 2.1, "900 K": 1.9}}, "undoped_carriers_of_each_sign_per_cm3": {"300 K": 1.7e+20, "600 K": 2.1e+20, "900 K": 2.6e+20}, "fermi_level_below_the_valence_band_top_eV": {"300 K": [0.06, 0.07, 0.08, 0.2], "600 K": [0.04, 0.04, 0.06, 0.2], "900 K": [0.02, 0.02, 0.04, 0.19]}, "conductivity_mass_in_electron_masses": {"300 K": [0.22, 0.22, 0.23, 0.28], "600 K": [0.25, 0.25, 0.25, 0.3], "900 K": [0.28, 0.28, 0.28, 0.33]}, "seebeck_mass_in_electron_masses": {"300 K": [1.8, 1.8, 1.8, 1.2], "600 K": [1.6, 1.6, 1.6, 1.2], "900 K": [1.4, 1.4, 1.4, 1.2]}, "highest_power_factor_over_relaxation_time_1e10_W_per_m_K2_s": {"300 K": 16, "600 K": 33, "900 K": 47}, "doping_at_that_power_factor_per_cm3": {"300 K": 4e+20, "600 K": 6e+20, "900 K": 9e+20}, "seebeck_coefficient_at_that_power_factor_microvolt_per_K": {"300 K": 48, "600 K": 64, "900 K": 71}, "overlap_of_these_bands_eV": 0.19}, "ground_state": {"method": "r²SCAN", "program": "dft", "energy_above_hull_meV_per_atom": 0, "magnetic_order": "none"}, "notes_on_the_results": {"notes": ["The bands are r²SCAN's, corrected by a fit to HSE06's own levels at 80 k-points. Near the edges the fit misses a point that is left out of it by about 11 meV, on average.", "The bands have an overlap of 0.19 eV, against an overlap of 0.19 eV in r²SCAN with spin–orbit coupling. A narrow gap or an overlap can change much with the method, and these results with it.", "Within 0.3 eV of their top, the valence bands have maxima at a point near k = (0.08, 0, 0.02) (4 valleys), at Γ (one valley, 0.02 eV lower) and at a point near k = (0, 0, 0.46) (2 valleys, 0.11 eV lower). Here k is in the reciprocal axes of the conventional cell. Near the valence band's top the fit misses one of HSE06's own levels by 32 meV, so a valley there may be only the fit's, and the holes' masses and coefficients may be well off. Valleys with a barrier of under 15 meV between them count as one.", "If the real crystal has a gap, even HSE06 may leave it too narrow or closed, since the structure was relaxed without one, which can move the bonds that set it.", "The undoped crystal's own electrons and holes change the coefficient by 10 μV/K or more up to 10²⁰ per cm³ at 300 K, up to 10²¹ at 600 K and up to 10²¹ at 900 K, and the second set's often at heavier doping and lower temperature too. Those values hang on the overlap, and on giving electrons and holes the same relaxation time.", "The undoped values hang on the overlap, and the coefficient above all on the assumption that electrons and holes have the same relaxation time. At 300, 600 and 900 K the two sets disagree even in its sign, so the bands alone don't settle it.", "The values without an axis are for grains of all orientations side by side. It can conduct under 5% as well along c as it does at best, so the coefficient there is of little use, and a few carriers of the other sign can set it.", "The highest power factor is sought among the dopings of 10¹⁷ to 10²¹ per cm³ that give the coefficient the carriers' own sign, and leave the Fermi level within 0.5 eV of the overlap. At 300, 600 and 900 K its coefficient is under 100 μV/K in size, so the carriers' own conduction of heat would leave a poor thermoelectric.", "The remaining notes are on the crystal's structure and ground state.", "The ground state's bands, in r²SCAN, touch or overlap only slightly, and that functional can close a real gap."]}, "run_times": {"this_property": ["r²SCAN+SOC single point with band energies, 6 runs (6 atoms, 392 k-points): from 5 s (bands at 12 k-points) to 12 s (bands at 107 k-points) on 16 vCPUs (AMD EPYC), summing to 52 s.", "Gaussian-process model of a hybrid's correction to the bands, 4 runs: 1 to 2 s each on 4 vCPUs (AMD EPYC), summing to 5 s.", "HSE06+SOC single point with band energies, 3 runs (6 atoms, 75 k-points, light settings): from 22 s to 42 s (both of those: bands at 20 k-points) on 16 vCPUs (AMD EPYC), summing to 97 s.", "BoltzTraP2, band interpolation and Boltzmann transport (6 atoms, 5 bands, 573 irreducible k-points): 16 s on 4 vCPUs (AMD EPYC).", "BoltzTraP2, band interpolation and search for valleys (6 atoms, 5 bands, 573 irreducible k-points): 14 s on 4 vCPUs (AMD EPYC).", "Together these used 42 vCPU-minutes."]}}